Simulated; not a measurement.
{"formula": "Ba4LuMn3O12", "space_group": "R-3m", "property": "orbital make-up of the electronic states", "method": {"name": "r²SCAN+U (U = 1.7 eV on Mn), with Löwdin's projections of the states", "program": "our DFT code", "known_error": "In our tests on eleven compounds of Cr to Ni, VASP's U, which acts on other orbitals than our DFT code's, gave the d states 1 to 9 points more of the valence edge, in one made the lowest empty state another band's, and moved the d states' centre up by up to 0.4 eV and the anion's p down by up to 0.6 in the five where those were compared, while another choice of orbitals often changes a share by 10 to 60% of itself."}, "notes": ["Our DFT code projects the states on free atoms' orbitals, made orthogonal by Löwdin's method, and our own script averages over energy, so counts and shares are approximate.", "A shell's centre is the mean energy of the middle 80% of its filled states, over all its element's atoms, and its marks are the means around their 10% and 90% points. Its count includes its share of the bonds, so a formally empty shell has one too.", "What a shell has below the lowest energy that is counted, as in the 2s bands of N, O and F, is left out, so its count can be short.", "Energies are from the Fermi level, and states are counted down to −12 eV, or −17 for Ba 5p. A shell may have gaps between its marks, so its centre is a mean and needn't be a level. Weight in a distant band can pull a mark far out, and the centre too.", "The U lowers the filled states of the shell that it acts on and raises the empty ones, so these figures depend on its size.", "Densities of states are of both spins, and are converged to about 5%, except beside narrow peaks and in dips. Those at the Fermi level are averaged over about 0.1 eV, so beside a steep edge they take in its tail.", "The rest of the states lies in shells that aren't named, such as most elements' outer s, or in no orbital, as between the atoms. Most metals' empty p shells aren't projected on, so their neighbours' counts and shares take in part of that weight.", "The empty d shell of Ba is projected on for the shares, and not for the counts.", "The d shells of Ba and Lu are wide enough to take in part of the neighbours' states, so their weight in the filled states and at the Fermi level can be too high.", "r²SCAN puts Lu's filled 4f levels too high, so their centre is too shallow.", "These states are calculated without spin–orbit coupling, which would split Ba 5p and Lu 4f.", "The remaining notes are on the crystal's structure and ground state.", "r²SCAN+U can choose the wrong magnetic order, or give one to a crystal that really has none."], "caution": "The crystal's structure or ground state is in some doubt; see the notes after the results.", "values": {"filled_shells": {"Ba 5p": {"electrons_per_atom": 5.9, "centre_eV": -10.53, "lower_mark_eV": -10.8, "upper_mark_eV": -9.6}, "Lu 5d": {"electrons_per_atom": 1.4, "centre_eV": -2.67, "lower_mark_eV": -6.5, "upper_mark_eV": -1.0}, "Lu 4f": {"electrons_per_atom": 13.9, "centre_eV": -1.84, "lower_mark_eV": -2.4, "upper_mark_eV": -1.2}, "Mn 3d": {"electrons_per_atom": 4.8, "centre_eV": -3.54, "lower_mark_eV": -5.0, "upper_mark_eV": -0.7}, "O 2p": {"electrons_per_atom": 5.1, "centre_eV": -2.01, "lower_mark_eV": -4.3, "upper_mark_eV": -0.3}}, "states_at_the_fermi_level_per_eV_per_atom": 0.51, "mean_states_per_eV_per_atom_in_ranges_from_the_fermi_level": {"−1.5 to 0 eV": 1.07, "−0.3 to 0 eV": 0.95, "0 to 0.3 eV": 0.17, "0 to 1.5 eV": 0.034}, "shares_at_the_fermi_level_percent": {"O 2p": 80, "Mn 3d": 14, "Lu 4f": 2, "Ba 5d": 2, "the rest": 2}, "states_at_the_fermi_level_per_eV_per_atom_of_its_element": {"Ba 5d": 0.05, "Lu 5d": 0.037, "Lu 4f": 0.25, "Mn 3d": 0.47, "O 2p": 0.68}}, "structure": {"cell": {"a": 5.785, "c": 28.282}, "sites": [["Ba", "6c", 0, 0, 0.1297], ["Ba", "6c", 0, 0, 0.2845], ["Lu", "3a", 0, 0, 0], ["Mn", "3b", 0, 0, 0.5], ["Mn", "6c", 0, 0, 0.4107], ["O", "18h", 0.1463, 0.8537, 0.4575], ["O", "18h", 0.157, 0.843, 0.6229]], "relaxed_in": "r²SCAN+U (U = 1.7 eV on Mn)", "starting_structure": "a guess, made by putting other elements into another crystal's structure, and relaxing or resizing it with learned potentials"}, "ground_state": {"method": "r²SCAN+U", "program": "our DFT code", "energy_above_hull_meV_per_atom": 1, "magnetic_order": "ferrimagnetic", "kind_of_order_is_decided_in_this_method": false}, "notes_on_the_results": {"notes": ["Within 1.5 eV of the Fermi level the density of states, per eV and atom and averaged over about 0.1 eV, is highest (1.71) at −0.50 eV. It stays above half of that from −1.13 to −0.08 eV. Within 1.5 eV of the Fermi level it is lowest (0.000) at the upper end of that range.", "The remaining notes are on the crystal's structure and ground state.", "The magnetic order is undecided, since the lowest states are too close to rank with confidence.", "The electrons with a U may settle in several states, and this is the lowest that a search found in this cell.", "The ground state's Fermi level lies about 0.3 eV below a gap of about 2.4 eV, with 1 hole between them for every 20 atoms. A functional without exact exchange, or a high symmetry, can spread out a carrier that the real crystal traps.", "The crystal comes out as a metal with its U, which suits insulators: a U favours moments, and an order of charges or orbitals that would open a gap can be missed."]}, "run_times": {"this_property": ["Our DFT code, r²SCAN+U single point with density of states, 2 runs (20 atoms, 7×7×7 k-mesh, 13×13×13 k-mesh for the density of states, spin-polarised): 3.0 to 3.6 min each on 16 vCPUs (Intel Xeon).", "Of these, the runs added for the analysis of the shells (methods run: r²SCAN+U) used 58 vCPU-minutes.", "Of these, the runs added for the analysis of the Fermi level (methods run: r²SCAN+U) used 48 vCPU-minutes.", "A calculation may also rest on runs that weren't added for it."]}}